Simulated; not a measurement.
{"formula": "TlAg2AuF8", "space_group": "P-1", "property": "electric field gradients and quadrupole couplings", "method": {"name": "r²SCAN", "program": "dft", "known_error": "These runs use's own PAW data, which differ from the ground state's."}, "notes": ["The gradients are for atoms at rest. Vzz is the tensor's principal value of largest size. A coupling is the size of eQVzz/h, for the isotope's tabulated quadrupole moment Q (Stone, IAEA, INDC(NDS)-0833, 2021). A site's number counts its element's sites in the structure's order.", "Spin–orbit coupling is left out, which can move the gradients at and beside Tl and Au. In our tests it moved some heavy elements' by next to nothing, and Bi's in Bi₂Se₃ by over half.", "We haven't compared a gradient at Tl with measurement, so the known error doesn't cover it.", "The remaining notes are on the crystal's structure and ground state.", "r²SCAN puts Cu's and Ag's filled d levels too high, so such a compound's gap is typically 1 to 2 eV too narrow, and can close."], "caution": "The crystal's structure or ground state is in some doubt; see the notes after the results.", "values": {"sites": {"Tl": {"Vzz_1e21_V_per_m2": 28.9, "asymmetry": 0.64}, "Ag": {"Vzz_1e21_V_per_m2": 2.83, "asymmetry": 0.68}, "Au": {"Vzz_1e21_V_per_m2": -11.7, "asymmetry": 0.26, "Vzz_axis": "at 85° to its shortest bond (to F)", "isotope": "197Au", "quadrupole_coupling_size_MHz": 154, "highest_NQR_line_MHz": 78.0}, "F1": {"Vzz_1e21_V_per_m2": 13.8, "asymmetry": 0.42}, "F2": {"Vzz_1e21_V_per_m2": 22.1, "asymmetry": 0.07}, "F3": {"Vzz_1e21_V_per_m2": 22.0, "asymmetry": 0.07}, "F4": {"Vzz_1e21_V_per_m2": -9.3, "asymmetry": 0.61}}}, "structure": {"cell": {"a": 3.62, "b": 5.225, "c": 9.548, "alpha": 91.6, "beta": 96.88, "gamma": 88.64}, "sites": [["Tl", "1a", 0, 0, 0], ["Ag", "2i", 0.4112, 0.506, 0.7202], ["Au", "1b", 0, 0, 0.5], ["F", "2i", -0.0462, 0.7012, 0.8468], ["F", "2i", 0.1096, 0.8223, 0.3278], ["F", "2i", 0.2699, 0.3008, 0.458], ["F", "2i", 0.4653, 0.187, 0.9054]], "relaxed_in": "r²SCAN", "starting_structure": "a calculated one from the Alexandria database"}, "ground_state": {"method": "r²SCAN", "program": "dft", "energy_above_hull_meV_per_atom": 32, "magnetic_order": "none"}, "notes_on_the_results": {"notes": ["By Löwdin's projections in the DFT code, Au's d orbitals hold 8.87 electrons, and dxy + dx²−y² − (dxz + dyz)/2 − dz² is −0.83, with z along the axis of Vzz. These counts move charge from anions to cations, so they compare only between sites with like neighbours, and to about 0.03 electron. A positive imbalance makes Vzz more positive, but uneven p orbitals, which aren't counted, often outweigh it.", "The gradient at Au is less sure than the known error says. Those of linear gold(I) were 11 to 38% too small, and those of square-planar gold(III) up to 1.9 mm/s off, most of all where the measured one is near zero.", "The remaining notes are on the crystal's structure and ground state.", "The crystal's relaxation moved far from the starting structure."]}, "run_times": {"this_property": ["r²SCAN single point with electric field gradients (12 atoms, 220 k-points): 62 s on 4 vCPUs (Intel Xeon).", "r²SCAN single point (12 atoms, 220 k-points): 28 s on 16 vCPUs (Intel Xeon).", "Together these used 12 vCPU-minutes."]}}